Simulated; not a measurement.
{"formula": "Mo2Co3Ir3", "space_group": "P-6m2", "property": "Mössbauer parameters", "of": {"nucleus": "193Ir"}, "method": {"name": "r²SCAN", "program": "dft", "known_error": "These runs use the DFT code's usual PAW data, as the ground state did."}, "notes": ["The hyperfine field rests on the calculated magnetic order, leaves out its orbital and dipolar parts, which can be as large, and isn't given as a value. It has hardly been tested at this nucleus, and may be several times off.", "Spin–orbit coupling is left out, which can move the gradients at and beside Ir. In our tests it moved some heavy elements' by next to nothing, and Bi's in Bi₂Se₃ by over half.", "The gradients are those of the magnetic state, whose order, uneven filling of the orbitals or slight distortion can give a site a gradient or an asymmetry that the structure's symmetry forbids.", "The remaining notes are on the crystal's structure and ground state.", "r²SCAN puts the magnetic metals Cr, Fe and Co too low in energy beside many of their compounds, so one that has been made can seem unstable, most of all where that element is among its competing phases.", "r²SCAN can give a metal moments that are too large, or that the real one lacks, and can choose the wrong order."], "values": {"sites": {"Ir": {"isomer_shift_mm_per_s": 1.26, "quadrupole_splitting_mm_per_s": 0.04, "contact_hyperfine_field_T": null}}}, "structure": {"cell": {"a": 5.366, "c": 4.252}, "sites": [["Mo", "1a", 0, 0, 0], ["Mo", "1d", "1/3", "2/3", 0.5], ["Co", "3j", 0.499, 0.501, 0], ["Ir", "3k", 0.8305, 0.1695, 0.5]], "relaxed_in": "r²SCAN", "starting_structure": "a calculated one from the Open Quantum Materials Database"}, "ground_state": {"method": "r²SCAN", "program": "dft", "energy_above_hull_meV_per_atom": 73, "magnetic_order": "ferromagnetic"}, "notes_on_the_results": {"notes": ["The parameters are for atoms at rest. Velocities are for the γ ray of 73 keV. The splitting has the sign of eQVzz, for the ground level's tabulated quadrupole moment Q of +751 mb (Stone, IAEA, INDC(NDS)-0833, 2021).", "At Ir, a coarser mesh of k-points changes the quadrupole splitting by 0.02 mm/s.", "So its gradient, in 10²¹ V/m², isn't given as a value: Vzz = +0.22 at right angles to c (towards a neighbouring Mo) and η = 0.96.", "At Ir the calculation gives a contact hyperfine field of +10.5 T, counted as positive along the crystal's net spin moment.", "By Löwdin's projections in the DFT code, Ir's d orbitals hold 7.89 electrons, and dxy + dx²−y² − (dxz + dyz)/2 − dz² is +0.01, with z along the axis of Vzz. These counts move charge from anions to cations, so they compare only between sites with like neighbours, and to about 0.03 electron. A positive imbalance makes Vzz more positive, but uneven p orbitals, which aren't counted, often outweigh it.", "The isomer shift is against Ir metal, from the density at the nucleus by a straight line that is fitted to the measured shifts of 7 sites. So few sites make the known error itself unsure, and five of them are complex ions, which we calculated in salts of our own choice."]}, "run_times": {"this_property": ["r²SCAN single point with electric field gradients (8 atoms, 4,275 k-points, spin-polarised): 2.1 min on 16 vCPUs (Intel Xeon).", "r²SCAN single point with electric field gradients on a coarser k-mesh as a check (8 atoms, 2,160 k-points, spin-polarised): 6.0 min on 4 vCPUs (Intel Xeon).", "r²SCAN single point (8 atoms, 1,200 k-points, spin-polarised): 3.7 min on 4 vCPUs (Intel Xeon).", "Together these used 72 vCPU-minutes."]}}